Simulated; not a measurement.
{"series": "Ions by the loss of Cl from TiH₃₋ₙClₙ, in the gas", "what_changes": "the number of H ligands that Cl replaces, n", "about": "These values are gathered from the members' own records, and the series may have further members that aren't given here. A pair of members is compared in the methods that have both. The methods disagree on it if two put it in opposite orders, each by more than any stated margin, and it's otherwise too close to tell if one is within that margin. Signs are counted likewise. A percentage is null where the mean size is within the margin. Agreement between methods doesn't show that they're right.", "quantities": [{"quantity": "the threshold at 0 K of dissociative attachment, with the electron on what is lost, in eV", "methods_and_checks": ["A threshold is the least energy that an electron has to bring for the parts at rest, with no barrier or resonance calculated, and a negative one means that the step gives out energy. Single points in PySCF, in a triple-zeta basis with diffuse functions (quadruple zeta for CCSD(T)), on ωB97X-D3(BJ) structures, with a shared spin–orbit shift and, unless the value is vertical, zero-point energy. A member may never have been made. Each ion has the lowest form that any start reached. Other isomers weren't searched for, and may lie lower. Thresholds of attachment aren't checked against measurements."], "members": [{"member": "e⁻ + TiH2Cl → TiH2 + Cl⁻", "ωB97M-V": 1.07, "PBE0-D3(BJ)": 1.13, "r²SCAN-D4": 1.23, "B2GP-PLYP-D3(BJ)": 1.2, "CCSD(T)": 1.32}, {"member": "e⁻ + TiHCl2 → TiHCl + Cl⁻", "ωB97M-V": 0.99, "PBE0-D3(BJ)": 1.1, "r²SCAN-D4": 1.23, "B2GP-PLYP-D3(BJ)": 1.15, "CCSD(T)": 1.25}, {"member": "e⁻ + TiCl3 → TiCl2 + Cl⁻", "ωB97M-V": 0.8, "PBE0-D3(BJ)": 0.94, "r²SCAN-D4": 1.13, "B2GP-PLYP-D3(BJ)": 0.96, "CCSD(T)": 1.04}], "agreement": {"margin": 0.05, "all methods": {"on_each_member's_sign": {"agree": 3, "disagree": 0}, "on_each_pair's_order": {"agree": 2, "disagree": 0, "too_close_to_tell": 1}}, "PBE0-D3(BJ) against ωB97M-V": {"on_each_member's_sign": {"agree": 3, "disagree": 0}, "on_each_pair's_order": {"agree": 2, "disagree": 0, "too_close_to_tell": 1}, "mean_difference": 0.103, "mean_absolute_difference_as_percent_of_the_mean_size": 10.8, "mean_absolute_difference_in_changes_between_members_as_percent_of_their_mean_size": 29.6}, "r²SCAN-D4 against ωB97M-V": {"on_each_member's_sign": {"agree": 3, "disagree": 0}, "on_each_pair's_order": {"agree": 2, "disagree": 0, "too_close_to_tell": 1}, "mean_difference": 0.243, "mean_absolute_difference_as_percent_of_the_mean_size": 25.5, "mean_absolute_difference_in_changes_between_members_as_percent_of_their_mean_size": 63.0}, "B2GP-PLYP-D3(BJ) against ωB97M-V": {"on_each_member's_sign": {"agree": 3, "disagree": 0}, "on_each_pair's_order": {"agree": 2, "disagree": 0, "too_close_to_tell": 1}, "mean_difference": 0.15, "mean_absolute_difference_as_percent_of_the_mean_size": 15.7, "mean_absolute_difference_in_changes_between_members_as_percent_of_their_mean_size": 11.1}, "CCSD(T) against ωB97M-V": {"on_each_member's_sign": {"agree": 3, "disagree": 0}, "on_each_pair's_order": {"agree": 3, "disagree": 0}, "mean_difference": 0.25, "mean_absolute_difference_as_percent_of_the_mean_size": 26.2, "mean_absolute_difference_in_changes_between_members_as_percent_of_their_mean_size": 7.4}}}, {"quantity": "the threshold at 0 K of dissociative ionisation, in eV", "methods_and_checks": ["A threshold is the least energy that an electron has to bring for the parts at rest, with no barrier or resonance calculated, and a negative one means that the step gives out energy. Single points in PySCF, in a triple-zeta basis with diffuse functions (quadruple zeta for CCSD(T)), on ωB97X-D3(BJ) structures, with a shared spin–orbit shift and, unless the value is vertical, zero-point energy. A member may never have been made. Each ion has the lowest form that any start reached. Other isomers weren't searched for, and may lie lower. The check that follows covers only the members that are marked as within it. On 16 measured thresholds of dissociative ionisation (of halomethanes, three hydrides and three carbonyls), ωB97M-V is off by a mean of 0.25 eV (2.1%), which passes the limit of 3% that was set beforehand, as do its trends."], "members": [{"member": "e⁻ + TiH2Cl → TiH2⁺ (rearranged) + Cl + 2 e⁻", "note": "TiH2⁺ has 1 new H–H contact at a bonding distance (0.77 Å). So this value isn't comparable with an intact ion's. ωB97M-V is 0.40 eV from CCSD(T) for this value, so the main value is unsure.", "ωB97M-V": 11.55, "PBE0-D3(BJ)": 11.5, "r²SCAN-D4": 11.7, "B2GP-PLYP-D3(BJ)": 11.53, "CCSD(T)": 11.95}, {"member": "e⁻ + TiHCl2 → TiHCl⁺ + Cl + 2 e⁻", "ωB97M-V": 12.39, "PBE0-D3(BJ)": 12.41, "r²SCAN-D4": 12.53, "B2GP-PLYP-D3(BJ)": 12.47, "CCSD(T)": 12.55}], "agreement": {"margin": 0.05, "all methods": {"on_each_member's_sign": {"agree": 2, "disagree": 0}, "on_each_pair's_order": {"agree": 1, "disagree": 0}}, "PBE0-D3(BJ) against ωB97M-V": {"on_each_member's_sign": {"agree": 2, "disagree": 0}, "on_each_pair's_order": {"agree": 1, "disagree": 0}, "mean_difference": -0.015, "mean_absolute_difference_as_percent_of_the_mean_size": 0.3, "mean_absolute_difference_in_changes_between_members_as_percent_of_their_mean_size": 8.3}, "r²SCAN-D4 against ωB97M-V": {"on_each_member's_sign": {"agree": 2, "disagree": 0}, "on_each_pair's_order": {"agree": 1, "disagree": 0}, "mean_difference": 0.145, "mean_absolute_difference_as_percent_of_the_mean_size": 1.2, "mean_absolute_difference_in_changes_between_members_as_percent_of_their_mean_size": 1.2}, "B2GP-PLYP-D3(BJ) against ωB97M-V": {"on_each_member's_sign": {"agree": 2, "disagree": 0}, "on_each_pair's_order": {"agree": 1, "disagree": 0}, "mean_difference": 0.03, "mean_absolute_difference_as_percent_of_the_mean_size": 0.4, "mean_absolute_difference_in_changes_between_members_as_percent_of_their_mean_size": 11.9}, "CCSD(T) against ωB97M-V": {"on_each_member's_sign": {"agree": 2, "disagree": 0}, "on_each_pair's_order": {"agree": 1, "disagree": 0}, "mean_difference": 0.28, "mean_absolute_difference_as_percent_of_the_mean_size": 2.3, "mean_absolute_difference_in_changes_between_members_as_percent_of_their_mean_size": 28.6}}}, {"quantity": "the threshold at 0 K of dissociative attachment, with the electron on what remains, in eV", "methods_and_checks": ["A threshold is the least energy that an electron has to bring for the parts at rest, with no barrier or resonance calculated, and a negative one means that the step gives out energy. Single points in PySCF, in a triple-zeta basis with diffuse functions (quadruple zeta for CCSD(T)), on ωB97X-D3(BJ) structures, with a shared spin–orbit shift and, unless the value is vertical, zero-point energy. A member may never have been made. Each ion has the lowest form that any start reached. Other isomers weren't searched for, and may lie lower. Thresholds of attachment aren't checked against measurements."], "members": [{"member": "e⁻ + TiH2Cl → TiH2⁻ + Cl", "note": "The doublet of TiH2⁻ lies too close to its quartet to be sure of its spin.", "ωB97M-V": 4.11, "PBE0-D3(BJ)": 3.99, "r²SCAN-D4": 4.12, "B2GP-PLYP-D3(BJ)": 4.2, "CCSD(T)": 4.25}, {"member": "e⁻ + TiHCl2 → TiHCl⁻ + Cl", "note": "The methods disagree on the spin of TiHCl⁻: the doublet is lower in ωB97M-V, by up to 0.10 eV. The relaxed TiHCl⁻ is taken as the quartet in every method.", "ωB97M-V": 3.67, "PBE0-D3(BJ)": 3.6, "r²SCAN-D4": 3.72, "B2GP-PLYP-D3(BJ)": 3.82, "CCSD(T)": 3.91}], "agreement": {"margin": 0.05, "all methods": {"on_each_member's_sign": {"agree": 2, "disagree": 0}, "on_each_pair's_order": {"agree": 1, "disagree": 0}}, "PBE0-D3(BJ) against ωB97M-V": {"on_each_member's_sign": {"agree": 2, "disagree": 0}, "on_each_pair's_order": {"agree": 1, "disagree": 0}, "mean_difference": -0.095, "mean_absolute_difference_as_percent_of_the_mean_size": 2.4, "mean_absolute_difference_in_changes_between_members_as_percent_of_their_mean_size": 11.4}, "r²SCAN-D4 against ωB97M-V": {"on_each_member's_sign": {"agree": 2, "disagree": 0}, "on_each_pair's_order": {"agree": 1, "disagree": 0}, "mean_difference": 0.03, "mean_absolute_difference_as_percent_of_the_mean_size": 0.8, "mean_absolute_difference_in_changes_between_members_as_percent_of_their_mean_size": 9.1}, "B2GP-PLYP-D3(BJ) against ωB97M-V": {"on_each_member's_sign": {"agree": 2, "disagree": 0}, "on_each_pair's_order": {"agree": 1, "disagree": 0}, "mean_difference": 0.12, "mean_absolute_difference_as_percent_of_the_mean_size": 3.1, "mean_absolute_difference_in_changes_between_members_as_percent_of_their_mean_size": 13.6}, "CCSD(T) against ωB97M-V": {"on_each_member's_sign": {"agree": 2, "disagree": 0}, "on_each_pair's_order": {"agree": 1, "disagree": 0}, "mean_difference": 0.19, "mean_absolute_difference_as_percent_of_the_mean_size": 4.9, "mean_absolute_difference_in_changes_between_members_as_percent_of_their_mean_size": 22.7}}}]}